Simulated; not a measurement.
{"formula": "GdRu4Sn6", "space_group": "I-42m", "property": "orbital make-up of the electronic states", "method": {"name": "r²SCAN, with Löwdin's projections of the states", "program": "our DFT code", "known_error": "In our tests on 61 crystals, our DFT code and VASP agreed within 0.05 eV on a centre and 1 point on a share nine times in ten, but another choice of orbitals often changes a share by 10 to 60% of itself, and typically moves a centre by 0.1 eV, or by 0.3 for an early metal's d and 0.7 for a metal's p."}, "notes": ["Our DFT code projects the states on free atoms' orbitals, made orthogonal by Löwdin's method, and our own script averages over energy, so counts and shares are approximate.", "A shell's centre is the mean energy of the middle 80% of its filled states, over all its element's atoms, and its marks are the means around their 10% and 90% points. Its count includes its share of the bonds, so a formally empty shell has one too.", "r²SCAN puts Gd's filled 4f states about 3 eV too high, and its empty ones too low.", "Energies are from the Fermi level, and states are counted down to −12 eV, or −17 for Gd 5d, Sn 5s and Sn 5p. A shell may have gaps between its marks, so its centre is a mean and needn't be a level. Weight in a distant band can pull a mark far out, and the centre too.", "Densities of states are of both spins, and are converged to about 5%, except beside narrow peaks and in dips. Those at the Fermi level are averaged over about 0.1 eV, so beside a steep edge they take in its tail.", "The rest of the states lies in shells that aren't named, such as most elements' outer s, or in no orbital, as between the atoms. Most metals' empty p shells aren't projected on, so their neighbours' counts and shares take in part of that weight.", "The d shell of Gd is wide enough to take in part of the neighbours' states, so its weight in the filled states and at the Fermi level can be too high.", "These states are calculated without spin–orbit coupling, which would split Gd 4f and Sn 5p.", "The remaining notes are on the crystal's structure and ground state.", "r²SCAN can choose the wrong magnetic order in a metal."], "caution": "The crystal's structure or ground state is in some doubt; see the notes after the results.", "values": {"filled_shells": {"Gd 5d": {"electrons_per_atom": 2.0, "centre_eV": -2.27, "lower_mark_eV": -7.0, "upper_mark_eV": -0.4}, "Gd 4f": {"electrons_per_atom": 7.1, "centre_eV": -5.43, "lower_mark_eV": -5.5, "upper_mark_eV": -5.4}, "Ru 4d": {"electrons_per_atom": 7.6, "centre_eV": -1.89, "lower_mark_eV": -4.3, "upper_mark_eV": -0.5}, "Sn 5s": {"electrons_per_atom": 1.4, "centre_eV": -7.22, "lower_mark_eV": -9.2, "upper_mark_eV": -3.1}, "Sn 5p": {"electrons_per_atom": 2.5, "centre_eV": -2.77, "lower_mark_eV": -6.4, "upper_mark_eV": -0.6}}, "states_at_the_fermi_level_per_eV_per_atom": 0.58, "mean_states_per_eV_per_atom_in_ranges_from_the_fermi_level": {"−1.5 to 0 eV": 1.16, "−0.3 to 0 eV": 0.65, "0 to 0.3 eV": 0.3, "0 to 1.5 eV": 0.27}, "shares_at_the_fermi_level_percent": {"Ru 4d": 53, "Sn 5p": 31, "Gd 5d": 8, "Sn 5s": 3, "Gd 4f": 1, "the rest": 5}, "states_at_the_fermi_level_per_eV_per_atom_of_its_element": {"Gd 5d": 0.5, "Gd 4f": 0.059, "Ru 4d": 0.84, "Sn 5s": 0.029, "Sn 5p": 0.33}}, "structure": {"cell": {"a": 6.876, "c": 9.801}, "sites": [["Gd", "2a", 0, 0, 0], ["Ru", "8i", 0.1737, 0.1737, 0.4224], ["Sn", "4c", 0, 0.5, 0], ["Sn", "8i", 0.175, 0.175, 0.7058]], "relaxed_in": "r²SCAN", "starting_structure": "a calculated one from the Materials Project"}, "ground_state": {"method": "r²SCAN", "program": "our DFT code", "energy_above_hull_meV_per_atom": 0, "magnetic_order": "antiferromagnetic", "kind_of_order_is_decided_in_this_method": false}, "notes_on_the_results": {"notes": ["Within 1.5 eV of the Fermi level the density of states, per eV and atom and averaged over about 0.1 eV, is highest (1.64) at −1.05 eV. It stays above half of that from −2.12 to −0.28 eV, which reaches beyond those 1.5 eV. Within 1.5 eV of the Fermi level it is lowest (0.010) at +0.35 eV.", "The remaining notes are on the crystal's structure and ground state.", "The magnetic order is undecided, since the lowest states are too close to rank with confidence."]}, "run_times": {"this_property": ["Our DFT code, r²SCAN single point with density of states (22 atoms, 100 k-points, 700-point k-mesh for the density of states, spin-polarised): 8.0 min on 16 vCPUs (AMD EPYC)."]}}